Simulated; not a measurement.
{"formula": "ScOF", "space_group": "P4_12_12", "property": "band gap", "method": {"name": "HSE06, without phonons or spin–orbit coupling, but for the values that name the coupling", "program": "dft"}, "caution": "The crystal's structure or ground state is in some doubt; see the notes after the results.", "structure": {"cell": {"a": 4.867, "c": 6.384}, "sites": [["Sc", "4a", 0.0336, 0.0336, 0], ["O", "4a", 0.3173, 0.3173, 0], ["F", "4a", 0.7031, 0.7031, 0]], "relaxed_in": "r²SCAN", "starting_structure": "a calculated one from the Open Quantum Materials Database"}, "values": {"band_gap_eV": 6.14, "gap_type": "direct", "valence_top_at": "Γ", "conduction_bottom_at": "Γ", "least_direct_gap_eV": 6.14, "band_gap_with_spin_orbit_eV": 6.14}, "ground_state": {"method": "r²SCAN", "program": "dft", "energy_above_hull_meV_per_atom": 102, "band_gap_eV": 4.79, "magnetic_order": "none"}, "notes_on_the_results": {"notes": ["Spin–orbit coupling doesn't change the gap in r²SCAN on this structure, and so is taken not to change HSE06's.", "The remaining notes are on the crystal's structure and ground state.", "The crystal lies 102 meV per atom above another structure of this formula, one from the Materials Project in space group P2_1/c."], "on_the_method": {"known_error": "In our tests on 19 crystals other than halides to which it gave over 6 eV, HSE06 missed the measured gap, mostly an edge of absorption, by 0.65 eV on average, and was usually too narrow."}}, "run_times": {"this_property": ["HSE06 single point with band energies (12 atoms, 32 k-points, bands at 2 k-points): 15 s on 16 vCPUs (Intel Xeon).", "r²SCAN+SOC single point with band energies (12 atoms, 64 k-points, with a search for the band edges over many further k-points): 20 s on 16 vCPUs (Intel Xeon).", "Together these used 9.3 vCPU-minutes.", "Of these, the runs added for a study of the band edges with spin–orbit coupling (methods run: r²SCAN+SOC) used 5.3 vCPU-minutes.", "A calculation may also rest on runs that weren't added for it."]}}